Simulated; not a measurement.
{"formula": "Ba2GeP2", "space_group": "P2_1/c", "property": "point defect", "of": {"defect": "Se on P's site", "site": ["P", "4e", 0.2369, 0.5988, 0.6582]}, "method": {"name": "DD-RSH-CAM supercell at one k-point, with the atoms held where r²SCAN+rVV10 left them after a search in PBEsol, and corrected for its size", "program": "VASP 6.6.1, with our DFT code for the band gap and the permittivities, and pydefect 0.10.1 for the correction", "known_error": "Seventeen donors' levels were 0.19 eV from measured ones on average, but the six deeper than 0.1 eV were 0.4 off and the worst 1.7."}, "notes": ["Charges from +3 to −1 were calculated, in a supercell of 60 atoms whose images lie 9.5 Å apart. There, at one mean-value k-point, away from Γ, VASP relaxed 16 defect structures with PBEsol, and then, with r²SCAN+rVV10, the best at each charge that the defect held. A relaxation stops, often at its first step in the second functional, once it is predicted to gain under 4 meV more in the first or 8 meV in the second, and that gain is counted. One that runs out of steps may have up to 50 meV left. The size correction (after Kumagai and Oba) uses a static permittivity of 14.8 to 19.2 by axis. Of two sites it is on the one that is lowest at a charge of +1, by 0.00 eV in PBEsol. Its other charges were started only there, and on another site its levels may differ.", "VASP then ran DD-RSH-CAM on four of the defect's structures and on the perfect cell, with the atoms held. Those are the states that were stable in r²SCAN or might become so, and the hybrid hasn't tested any other charge. The valence-band top is the perfect cell's highest level, moved by r²SCAN's step from its k-point to the true top, and the gap of 1.0 eV is DD-RSH-CAM's by our DFT code. DD-RSH-CAM's share of exact exchange falls from 100% at short range to 11% at long range, which is the inverse of the crystal's electronic permittivity, and is half way between at 0.4 Å.", "Only the nearest neighbours are listed, so longer bonds may be left out."], "caution": "Some of these results are doubtful; see the notes after them.", "structure": {"cell": {"a": 8.561, "b": 9.536, "c": 7.493, "beta": 105.97}, "sites": [["Ba", "4e", 0.0077, 0.1427, 0.2611], ["Ba", "4e", 0.4805, 0.6628, 0.0993], ["Ge", "4e", 0.357, 0.0296, 0.9737], ["P", "4e", 0.2369, 0.5988, 0.6582], ["P", "4e", 0.2446, 0.096, 0.6726]], "relaxed_in": "r²SCAN+rVV10", "starting_structure": "a calculated one from the Materials Project"}, "values": {"host_band_gap_eV": 1.03, "stable_charges": [1, 0, -1], "transition_levels": [{"charges": "+1/0", "above_valence_band_eV": 0.92, "below_conduction_band_eV": 0.11}, {"charges": "0/-1", "above_valence_band_eV": 0.94, "below_conduction_band_eV": 0.09}]}, "ground_state": {"method": "r²SCAN+rVV10", "program": "our DFT code", "energy_above_hull_meV_per_atom": 0, "magnetic_order": "none"}, "notes_on_the_results": {"notes": ["As the Fermi level rises through the gap, the defect's charge goes from +1 to 0, then −1. (+1/0) lies 0.92 eV above the valence-band top and 0.11 eV below the conduction-band bottom. (0/−1) lies 0.94 eV above the valence-band top and 0.09 eV below the conduction-band bottom.", "Counting from the valence-band top, the study from r²SCAN+rVV10's energies, in HSE06's gap of 0.9 eV, has (+1/0) at 0.71 eV; (0/−1) at 0.87 eV. That puts (+1/0) 0.23 eV and (0/−1) 0.07 eV below HSE06's conduction-band bottom. That study's energy at a charge of 0 isn't plain r²SCAN's, whose self-interaction tends to spread a carrier. The trapped electron's energy is taken from its orbital, as calculated in the same structure without that carrier. Not all of that study's levels are settled.", "At a charge of +1, it has 1 Ge at 2.48 Å, where P had 1 Ge at 2.29 Å. At a charge of 0, with one unpaired electron and 47% of the atoms' spin on two Ge, it has 1 Ge at 2.57 Å, where P had 1 Ge at 2.29 Å. At a charge of −1, it has 6 Ba at 3.10 to 3.70 Å and 1 Ge at 3.17 Å, where P had 1 Ge at 2.29 Å and 4 Ba at 3.20 to 3.60 Å, and lies 0.7 Å off the site.", "The charge 0 is stable by only 0.01 eV, which is within this method's error, so it may not be stable at all. The level (0/−1) lies so near the conduction-band bottom that the charge −1 may not be stable.", "The remaining notes are on the crystal's structure and ground state.", "At its size, the gap in r²SCAN+rVV10 is typically 20 to 40% too narrow, by our tests, and can be under half the real one."]}, "run_times": {"this_property": ["Our DFT code, r²SCAN DFPT permittivity and Born charges with their ground state (20 atoms, 40 k-points, further k-points of its own for the field's response): 2.7 min on 16 vCPUs (AMD EPYC).", "Our DFT code, RPA@r²SCAN dielectric matrix at one q-point with its ground state (20 atoms, 2 k-points, 2,453 empty bands, 100 eV screening cutoff): 3.5 min on 16 vCPUs (Intel Xeon).", "Our DFT code, DD-RSH-CAM single point (20 atoms, 36 k-points): 2.9 min on 32 vCPUs (Intel Xeon).", "Our DFT code, DD-RSH-CAM's screened stand-in single point with band energies (20 atoms, 36 k-points, bands at 2 k-points): 5.1 min on 32 vCPUs (Intel Xeon).", "Our DFT code, r²SCAN single point (20 atoms, 20 k-points): 18 s on 4 vCPUs (AMD EPYC).", "Our DFT code, r²SCAN single point (20 atoms, 72 k-points): 11 s on 16 vCPUs (AMD EPYC).", "Our DFT code, r²SCAN single point with band energies, 5 runs (20 atoms): from 12 s (36 k-points, bands at 4 k-points) to 28 s (40 k-points, bands at 103 k-points) on 16 vCPUs, summing to 95 s.", "Our DFT code, HSE06 single point with band energies (20 atoms, 36 k-points, bands at 2 k-points): 4.2 min on 32 vCPUs (Intel Xeon).", "Our DFT code, r²SCAN DFPT Γ-point phonons, permittivity and Born charges with their ground state (20 atoms, 40 k-points, further k-points of its own for the field's response): 3.3 min on 16 vCPUs (Intel Xeon).", "pydefect, finite-size charge corrections, 33 runs: 2 to 4 s each on 4 vCPUs, summing to 79 s.", "Its runs, timed or not, include those on the perfect crystal, and the semilocal search for the defect's structures."]}}